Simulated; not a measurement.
{"material": "amorphous Hf₇₆Si₁₇Al₇ oxynitride with 50% N", "nominal_atomic_percent": {"Al": 2.72, "Hf": 29.55, "N": 30.56, "O": 30.56, "Si": 6.61}, "how_its_cells_were_made": "The learned potential PET-MAD-S 1.6 cooled 6 melts of about 98 atoms (starting temperature 4400 to 4500 K) at 97 to 99 K/ps, with its pressure corrected to DFT's, to 45% of their starting temperature, and then to 300 K in a few ps. VASP, in r²SCAN+rVV10 without spin, then relaxed each glass's atoms and volume at 0 K. Springs kept the hot anions from pairing. So fast a quench leaves more disorder than a real glass has, and the composition may really crystallise or unmix.", "cells": 6, "density": {"method": "The volume that VASP's r²SCAN+rVV10 gave after the learned potential's quench.", "known_error": "It was 4% from the measured density (root mean square) in 45 oxide glasses and dense films.", "g_per_cm3": 8.6}, "thermal_conductivity": {"method": "Calculated by the harmonic theory of Allen and Feldman, in r²SCAN+rVV10 without spin, by our plane-wave PAW DFT code. That relaxed each cell's atoms again at its volume, to 0.003 eV/Å, and found its force constants by perturbation theory, at 500 eV and Γ. They were interpolated to 4×4×4 wavevectors, with the long-ranged forces of the Born charges. A mode's diffusivity sums its couplings to the others by the heat flux, and we gave that sum's delta function a Gaussian's standard deviation of 1.2 to 1.3 meV, which is four spacings of the lower half of the modes. The modes have Bose–Einstein statistics, and the structure is frozen at every temperature. Anharmonicity, the long free paths of sound waves, any electrons' heat and a film's interfaces are left out.", "known_error": "It usually reads low, and it failed its check on films. For about 55 bulk oxide glasses at room temperature, it gave a median 0.8 of the measured value, and 0.65 to 1.1 for eight in ten. About a quarter of those were measured as diffusivities, which we multiplied by our own heat capacities. For 19 oxide and nitride films the median was 0.8 too, but that range was 0.5 to 1.6, and it predicted the changes between one laboratory's films no better than assuming none. In–Zn and In–Ga–Zn oxides read 0.45 to 0.75, and no oxide of Hf or Zr could be checked. Other temperatures are nearly unchecked, and the cold values can be much lower still, as Si₃N₄'s was at 100 K.", "numerical_tests": "In tests on three to fourteen oxide cells each, other k-points, a higher cutoff or HSE06 moved the value at 300 K by under 2%. Twice the atoms moved Al₂O₃'s by 2%, and SiO₂'s by −1 ± 8%. VASP's force constants, with our own sum, agreed within 3% in two cells.", "at_300_k_w_per_m_k": 0.75, "its_standard_error_over_the_cells": 0.009, "by_cell_at_300_k_w_per_m_k": {"1": 0.764, "2": 0.785, "3": 0.738, "4": 0.735, "5": 0.73, "6": 0.746}, "thermal_diffusivity_at_300_k_mm2_per_s": 0.315, "by_temperature_w_per_m_k": {"100 K": 0.36, "150 K": 0.495, "200 K": 0.604, "250 K": 0.688, "300 K": 0.75, "400 K": 0.831, "500 K": 0.878, "600 K": 0.907}}, "minimum_thermal_conductivity": {"method": "Cahill and Pohl's formula, for comparison, with the speeds of sound from Voigt's averages of VASP's r²SCAN+rVV10 elastic constants. For those a learned potential proposed how the ions follow a strain.", "known_error": "For about 75 oxides and nitrides, the value at 300 K was a median 1.0 times the measured one, and 0.7 to 1.6 for eight in ten. Such cells' Young's moduli average about a fifth under the measured ones, so the speeds are probably a tenth low.", "longitudinal_and_transverse_speeds_km_per_s": [5.16, 2.74], "at_300_k_w_per_m_k": 0.98, "at_high_temperature_w_per_m_k": 1.1}, "thermodynamics": {"method": "Our harmonic sums over the same r²SCAN+rVV10 modes of our DFT code, at constant volume.", "known_error": "They weren't checked against measurements. They leave out anharmonicity, expansion, the glass transition and the configurational entropy.", "heat_capacity_j_per_g_k": {"100 K": 0.115, "150 K": 0.169, "200 K": 0.214, "250 K": 0.25, "300 K": 0.277, "400 K": 0.314, "500 K": 0.335, "600 K": 0.349}, "vibrational_entropy_at_300_k_j_per_k_and_mole_of_atoms": 18.9, "zero_point_energy_mev_per_atom": 75.9}, "vibrations": {"method": "Our sums over the same harmonic r²SCAN+rVV10 modes and Allen–Feldman diffusivities of our DFT code, with the cells pooled. A participation ratio is 1 where all atoms share a mode's energy equally.", "known_error": "They weren't checked against measurements. In four cells of various glasses, VASP's wavenumbers agreed within about 5 cm⁻¹ (root mean square). So small a cell describes the lowest band poorly, and overstates a localised mode's participation ratio.", "columns": ["per cent of the modes", "their mean diffusivity in mm²/s", "per cent of the conductivity at 300 K", "their mean participation ratio at Γ", "per cent of the infrared intensity at Γ, by the Born charges of every cell"], "by_wavenumber_per_cm": {"0 to 100": [9.8, 0.505, 21.7, 0.21, 0.9], "100 to 200": [18.1, 0.323, 25.0, 0.25, 3.4], "200 to 300": [12.7, 0.244, 12.2, 0.31, 12.5], "300 to 400": [11.7, 0.288, 11.8, 0.31, 17.4], "400 to 500": [12.7, 0.297, 11.5, 0.31, 18.9], "500 to 600": [11.7, 0.286, 8.6, 0.29, 17.5], "600 to 700": [7.8, 0.312, 5.1, 0.26, 9.5], "700 to 800": [6.7, 0.239, 2.7, 0.2, 6.6], "800 to 900": [4.7, 0.158, 1.0, 0.11, 6.5], "900 to 1000": [2.9, 0.104, 0.3, 0.06, 4.5], "1000 to 1100": [1.0, 0.079, 0.1, 0.03, 1.9], "1100 to 1200": [0.2, 0.024, 0.0, 0.02, 0.6]}}, "dielectric_response": {"method": "Perturbation theory in r²SCAN+rVV10 by our DFT code, on a shifted 2×2×2 mesh, with the ions' part from the harmonic modes at Γ. One soft mode can dominate that part in a cell, so these are medians over every cell.", "known_error": "These weren't themselves checked against measurements. In 356 oxide cells both constants were a median 2% above those of a method in VASP, whose static constant erred by about 25% against measured oxides. That one was 1.6 to 1.8 times too high for five of nine films with much La or Zr, and only 0.4 to 0.6 of the four highest measured constants, those of Nb₂O₅, SrTa₂O₆, LaLuO₃ and a bismuth borate.", "electronic_dielectric_constant": 5.37, "static_dielectric_constant": 21.4, "mean_born_charges_e": {"Al": 2.96, "Hf": 4.8, "N": -3.09, "O": -2.57, "Si": 3.4}}, "run_times": ["r²SCAN+rVV10 relaxation, perturbation theory with a field and Allen–Feldman sums in our DFT code, 6 runs (95 to 103 atoms): 590 to 1,201 s each on 16 vCPUs (AMD EPYC, Intel Xeon)."]}